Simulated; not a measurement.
{"formula": "Y3Cu4Zn4", "space_group": "Immm", "property": "electric field gradients and quadrupole couplings", "method": {"name": "r²SCAN", "program": "dft", "known_error": "In our tests on 74 crystals, 83 quadrupole couplings of various elements lay typically 10% from the measured ones, and within 25% four times in five, though small ones can be far off."}, "notes": ["The gradients are for atoms at rest. Vzz is the tensor's principal value of largest size. A coupling is the size of eQVzz/h, for the isotope's tabulated quadrupole moment Q (Stone, IAEA, INDC(NDS)-0833, 2021). A site's number counts its element's sites in the structure's order."], "caution": "Some of these results are doubtful; see the notes after them.", "values": {"sites": {"Y1": {"Vzz_1e21_V_per_m2": -4.8, "asymmetry": 0.69}, "Y2": {"Vzz_1e21_V_per_m2": -4.19, "asymmetry": 0.55}, "Cu1": {"Vzz_1e21_V_per_m2": 4.41, "asymmetry": 0.5, "Vzz_axis": "along a", "isotope": "63Cu", "quadrupole_coupling_size_MHz": 23.4, "highest_NQR_line_MHz": 12.2}, "Cu2": {"Vzz_1e21_V_per_m2": 3.82, "asymmetry": 0.14, "Vzz_axis": "along c", "isotope": "63Cu", "quadrupole_coupling_size_MHz": 20.3, "highest_NQR_line_MHz": 10.2}, "Zn": {"Vzz_1e21_V_per_m2": -3.62, "asymmetry": 0.31, "isotope": "67Zn", "quadrupole_coupling_size_MHz": 10.7, "highest_NQR_line_MHz": 3.14}}}, "structure": {"cell": {"a": 4.054, "b": 6.997, "c": 13.712}, "sites": [["Y", "2a", 0, 0, 0], ["Y", "4j", 0.5, 0, 0.3722], ["Cu", "4h", 0, 0.1803, 0.5], ["Cu", "4i", 0, 0, 0.2183], ["Zn", "8l", 0, 0.3113, 0.3296]], "relaxed_in": "r²SCAN", "starting_structure": "a calculated one from the Alexandria database"}, "ground_state": {"method": "r²SCAN", "program": "dft", "energy_above_hull_meV_per_atom": 50, "magnetic_order": "none"}, "notes_on_the_results": {"notes": ["By Löwdin's projections, Cu1's d orbitals hold 9.72 electrons, and dxy + dx²−y² − (dxz + dyz)/2 − dz² is +0.02, with z along the axis of Vzz; Cu2's d orbitals hold 9.77 electrons, and dxy + dx²−y² − (dxz + dyz)/2 − dz² is +0.01, with z along the axis of Vzz. These counts move charge from anions to cations, so they compare only between sites with like neighbours, and to about 0.03 electron. A positive imbalance makes Vzz more positive, but uneven p orbitals, which aren't counted, often outweigh it.", "At Y1, Y2 and Zn, a coarser mesh of k-points may change the gradient by up to a quarter, or by 0.04 × 10²¹ V/m² where it is small."]}, "run_times": {"this_property": ["r²SCAN single point with electric field gradients (11 atoms, 1,024 k-points): 41 s on 16 vCPUs (Intel Xeon).", "r²SCAN single point with electric field gradients (11 atoms, 480 k-points): 64 s on 4 vCPUs (Intel Xeon).", "r²SCAN single point (11 atoms, 480 k-points): 1.9 min on 4 vCPUs (Intel Xeon).", "Together these used 23 vCPU-minutes."]}}